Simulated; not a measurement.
{"formula": "TaPd5Al2", "space_group": "I4/mmm", "property": "magnetic ground state among collinear orders", "method": {"name": "r²SCAN", "program": "dft", "known_error": "On metals with no moment on V to Ni or in an f shell in our tests, it told rightly whether a magnet has a net moment or is an antiferromagnet in 4 of 7, gave moments to 7 of 18 that have no magnetic order, and made weak magnets' moments several times too large. Its competing phases and elements may have used any of our builds. Put on one zero, their energies agreed within 0.13 meV per atom in nine of ten, but about one magnetic run in fifty ended in another state."}, "notes": ["The moments are spins alone, and a site's is that within a sphere whose radius is about 0.4 of its atom's shortest bond.", "The values with spin–orbit coupling rest on a further run, with no atom moved and the spins started along c. All the others leave it out.", "The polarisation is averaged over about 0.1 eV."], "caution": "Some of these results are doubtful; see the notes after them.", "structure": {"cell": {"a": 4.01, "c": 14.615}, "sites": [["Ta", "2a", 0, 0, 0], ["Pd", "2b", 0, 0, 0.5], ["Pd", "8g", 0, 0.5, 0.1322], ["Al", "4e", 0, 0, 0.2538]], "relaxed_in": "r²SCAN", "starting_structure": "a calculated one from the Open Quantum Materials Database"}, "values": {"magnetic_order": "ferromagnetic", "kind_of_order_is_decided_in_this_method": false, "net_moment_μB_per_formula_unit": 0.18, "magnetisation_T": 0.018, "site_moments_μB": {"Ta": 0.1}, "spin_polarisation_at_fermi_level_percent": 18, "with_spin_orbit": {"sizes_of_spin_moments_μB": {"Ta": 0.15}, "net_spin_moment_μB_per_formula_unit": 0.26}, "without_it_on_the_same_k_points": {"sizes_of_spin_moments_μB": {"Ta": 0.16}, "net_spin_moment_μB_per_formula_unit": 0.28}, "list_of_orders": [{"order": "parallel spins", "energy_meV_per_magnetic_atom": 0}, {"order": "no moments", "energy_meV_per_magnetic_atom": 2.6}]}, "ground_state": {"method": "r²SCAN", "program": "dft", "energy_above_hull_meV_per_atom": 70}, "notes_on_the_results": {"notes": ["By their coarse meshes of k-points, the list's energies can be several meV off.", "The magnetic order is undecided, since the lowest states are too close to rank with confidence. The values are for one of them. DFT often gives a metal weak moments that the real one lacks, so this one's may not be real.", "No state is clearly lower than this one, of those found from five collinear starts. The list's distances and energies, per Ta, are from rougher runs with fewer k-points, on the structure relaxed from parallel spins. With the full k-points, and relaxed only where that promised a gain, the best other state lies 1.2 meV per Ta higher. One rougher run, whose opposed spins are slight within the atomic spheres, ended level with parallel spins, and isn't counted among the other states.", "Its states at the Fermi level have no value with spin–orbit coupling, since the ground state and the further runs with it and without it don't all have the same net moment, which may or may not be the coupling's doing."]}}